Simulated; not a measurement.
{"formula": "Ce2NiIr", "space_group": "P2_1/m", "property": "relaxed structure and formation energy", "method": {"name": "r²SCAN", "program": "dft", "known_error": "On alloys and other crystals with few anions or none in our tests, it missed measured formation enthalpies by 0.05 eV per atom and volumes by 1.5% on average. Its competing phases and elements may have used any of our builds. Put on one zero, their energies agreed within 0.13 meV per atom in nine of ten, but about one magnetic run in fifty ended in another state."}, "notes": ["A learned potential took the relaxation's first steps, and DFT finished it. No distortion of lower symmetry was looked for, except any that an order of spins or orbitals brings, so the crystal may be unstable against one.", "The values with spin–orbit coupling rest on a further run, with no atom moved and the spins started along c. All the others leave it out.", "The hull is built from a list of measured and predicted phases of these elements, in the same method. Most of those were relaxed by a learned potential and then loosely by DFT, which in a few left the potential's cell as it was.", "In our tests the cohesive energies of 22 transition metals missed by 0.4 eV per atom on average, and a compound carries its elements' errors in proportion.", "The states at the Fermi level are averaged over about 0.1 eV.", "A label such as Ce1 counts that element's sites, in the structure's order.", "The formation energy is relative to fcc Ce, ferromagnetic fcc Ni and fcc Ir.", "r²SCAN leaves the 4f electron of trivalent Ce at the Fermi level, which can make an insulator a metal. A partly filled 4f shell has several states in r²SCAN, and a calculation can end in one that is up to 0.1 eV per atom above the lowest.", "The moment on Ce is the spin alone, without the orbital moment, which opposes the spin and is usually larger."], "caution": "Some of these results are doubtful; see the notes after them.", "structure": {"cell": {"a": 5.879, "b": 4.094, "c": 7.411, "beta": 108.26}, "sites": [["Ce", "2e", 0.2295, 0.25, 0.4319], ["Ce", "2e", 0.2298, 0.25, 0.9355], ["Ni", "2e", 0.6752, 0.25, 0.7962], ["Ir", "2e", 0.6819, 0.25, 0.2921]], "relaxed_in": "r²SCAN", "before_relaxation": {"source": "a calculated one from the Alexandria database", "space_group": "P2_1/m", "cell": {"a": 5.783, "b": 4.163, "c": 7.485, "beta": 108.64}, "sites": [["Ce", "2e", 0.2285, 0.25, 0.4324], ["Ce", "2e", 0.2276, 0.25, 0.9343], ["Ni", "2e", 0.6765, 0.25, 0.7961], ["Ir", "2e", 0.6841, 0.25, 0.2925]]}}, "values": {"formation_energy_eV_per_atom": -0.58, "energy_above_hull_meV_per_atom": 46, "cohesive_energy_eV_per_atom": 5.51, "band_gap_eV": 0.0, "states_at_fermi_level_per_eV_per_atom": 1.6, "unenhanced_sommerfeld_coefficient_mJ_per_K2_per_mol_of_atoms": 3.77, "density_g_per_cm3": 10.41, "volume_Å3_per_atom": 21.17, "magnetic_order": "ferromagnetic", "kind_of_order_is_decided_in_this_method": false, "net_moment_μB_per_formula_unit": 0.8, "formation_energy_with_spin_orbit_eV_per_atom": -0.578, "band_gap_with_spin_orbit_eV": 0.0, "states_at_fermi_level_with_spin_orbit_per_eV_per_atom": 1.66, "dimensions_of_bonding": 3, "is_polar": false, "nearest_neighbours_Å": {"Ce–Ni": 2.79, "Ce–Ir": 2.8}, "neighbours": {"Ce1": "3 Ni (2 at 2.82 and 1 at 3.12 Å), 4 Ir (2 at 2.82, 1 at 3.06 and 1 at 3.14 Å) and 8 Ce at 3.65 to 3.78 Å", "Ce2": "4 Ni (2 at 2.79 and 2 at 3.10 Å), 3 Ir (2 at 2.80 and 1 at 3.11 Å) and 8 Ce at 3.65 to 3.78 Å", "Ni": "7 Ce at 2.79 to 3.12 Å and 2 Ir at 2.86 Å", "Ir": "7 Ce at 2.80 to 3.14 Å and 2 Ni at 2.86 Å"}, "lowest_mixture_of_other_formulas": [{"formula": "CeIr", "space_group": "Cmcm", "share_of_atoms": 0.5, "formation_energy_eV_per_atom": -0.864, "structure_is_by_analogy": true}, {"formula": "CeNi", "space_group": "Fd-3m", "share_of_atoms": 0.5, "formation_energy_eV_per_atom": -0.386, "structure_is_from": "Alexandria"}], "energy_above_that_mixture_meV_per_atom": 46}, "notes_on_the_results": {"notes": ["Learned potentials relaxed some other structures of this formula and put them higher, and DFT didn't calculate them. The nearest is in space group Fm-3m, and is estimated to lie about 125 meV per atom higher.", "The relaxed crystal is itself among the listed phases, one from Alexandria.", "The magnetic order is undecided, since the lowest states are too close to rank with confidence. DFT often gives a metal weak moments that the real one lacks, so this one's may not be real."]}, "run_times": {"relaxation_and_ground_state": ["The learned potential PET-OMat, first guess at the structure, which DFT may not use (8 atoms): 7 s on 4 vCPUs (Intel Xeon).", "r²SCAN single point, 22 runs: from 18 s (8 atoms, 200 k-points, light settings) to 5.8 min (16 atoms, 294 k-points, spin-polarised) on 4 vCPUs, summing to 27 min.", "r²SCAN single point (16 atoms, 100 k-points, spin-polarised, light settings): 29 s on 16 vCPUs (AMD EPYC).", "r²SCAN relaxation, 3 runs: from 27 s (8 atoms, 240 k-points, 5 steps) to 2.9 min (8 atoms, 240 k-points, spin-polarised, 7 steps) on 4 vCPUs, summing to 6.2 min.", "r²SCAN single point, 16 runs (spin-polarised, light settings): from 3.7 min (16 atoms, 120 k-points) to 21 min (8 atoms, 200 k-points) on 4 vCPUs, summing to 2.6 h.", "r²SCAN single point with band energies (8 atoms, 588 k-points, bands at 366 k-points, spin-polarised): 2.4 min on 4 vCPUs (Intel Xeon 6975P-C).", "r²SCAN single point with density of states (8 atoms, 120 k-points, 960-point k-mesh for the density of states, spin-polarised): 32 s on 4 vCPUs (AMD EPYC 9R45).", "r²SCAN+SOC single point with density of states (8 atoms, 120 k-points, 960-point k-mesh for the density of states): 46 s on 16 vCPUs (AMD EPYC).", "Together these used 13 vCPU-hours."]}}